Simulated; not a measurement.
{"formula": "SnIrTe4", "space_group": "C2/m", "property": "optical response and colour of a metal", "method": {"name": "r²SCAN+rVV10", "program": "dft", "known_error": "In our tests on 21 metals, its reflectance near 633 nm missed the measured one by 4 percentage points in the median, but by 19 to 28 in copper, TiN and AuAl₂, and in an earlier test by 38 in VN."}, "notes": ["The spectrum is that of independent particles, without local fields or spin–orbit coupling. The free electrons' damping isn't calculated, but taken as 0.1 eV. The transitions between bands are smeared by 0.1 eV, and their lifetimes, which would smooth peaks and dips, are left out.", "A reflectance is a flat surface's at normal incidence, and the colour is that of its mirror reflection in daylight. They and ε are means over polarisations. The film is free-standing and has that mean ε, and the sunlight is AM1.5G. The sphere is far smaller than the wavelength, and a value for a range is a mean over photon energy.", "Local fields would change ε most for light polarised perpendicular to its layers.", "The lowest plasmon is taken as the first energy at which ε₁ rises through zero with an ε₂ under 2, or under 5 if that zero is sharp. The strongest peak of energy loss can lie far higher. Over 8 eV ε₁ often grazes zero, so the plasmon can be many eV wide, and another zero could have counted. Its energy hasn't been tested against measurement."], "values": {"unscreened_plasma_energy_of_free_electrons_eV": 3.1, "least_unscreened_plasma_energy_over_polarisations_eV": 2.54, "polarisation_of_plasmon_and_onset": "in the direction in which the crystal conducts best", "lowest_plasmon_eV": 17.8, "interband_onset_eV": null, "reflectance_percent": {"450 nm": 51, "550 nm": 53, "633 nm": 53, "650 nm": 52}, "permittivity_at_633_nm": {"ε1": 6.4, "ε2": 23}, "interband_ε2": {"0.5 eV": 26, "0.75 eV": 19, "1 eV": 17, "1.25 eV": 20, "1.5 eV": 26, "2 eV": 23, "3 eV": 14, "5 eV": 8.3}, "colour_CIELAB": {"L*": 78, "a*": 0, "b*": 1, "C*": 1}, "sunlight_absorbed_by_an_opaque_piece_percent": 48, "daylight_through_a_10_nm_film_percent": 21, "width_of_hyperbolic_range_eV": 0.0, "absorption_of_a_small_sphere_in_water_um2_per_um3": {"400 to 700 nm": 14, "700 to 1350 nm": 4.2}, "mean_interband_ε2_from_800_to_2500_nm": 21}, "structure": {"cell": {"a": 13.19, "b": 4.08, "c": 7.212, "beta": 120.82}, "sites": [["Sn", "2a", 0, 0, 0], ["Ir", "2d", 0, 0.5, 0.5], ["Te", "4i", 0.1245, 0, 0.7613], ["Te", "4i", 0.3623, 0, 0.6698]], "relaxed_in": "r²SCAN+rVV10", "starting_structure": "a calculated one from the Alexandria database"}, "ground_state": {"method": "r²SCAN+rVV10", "program": "dft", "energy_above_hull_meV_per_atom": 32, "magnetic_order": "none"}, "notes_on_the_results": {"notes": ["The free electrons' plasma energy is 3.10 eV (3.4 at 59° from a, 3.3 along b and 2.5 at 28° from c). The plasmon is given for light polarised in the direction in which the crystal conducts best. That polarisation's ε₁ first rises through zero at 0.65 eV, but with an ε₂ of 19 that is too damped to count as a plasmon. The lowest zero that is sharp, or has little loss, is the plasmon at 17.80 eV.", "Up to 8 eV, the mean ε₂ of the transitions between bands has a local peak of 26 at 1.5 eV. For light polarised in the direction in which the crystal conducts best, the ε₂ of the transitions between bands is already over 1 at 0.3 eV, the lowest energy that is looked at, so no onset is given. A clear window, in which it stays under 1 just above the plasmon, is looked for only where the plasmon lies under 5 eV.", "At 633 nm, depending on the polarisation, the reflectance runs from 49 to 56%, a contrast of 7 points.", "The absorption of a small sphere of it in water has no strong, clear peak between 0.5 and 5 eV, but rises to 60 μm² per μm³ by 5 eV. The sphere's plasmon needs ε₁ near −3.5 and a small ε₂.", "From 2.04 eV to 3.42 eV, ε₁ is negative for one polarisation and positive for another, and that is the widest of several such stretches. But to count as hyperbolic it has to be larger in size than ε₂ in both, and no such range is 0.05 eV wide. Within that stretch it comes nearest at 3.16 eV, where ε is −3.3 + 13i at 28° from c and 3.0 + 12i at 59° from a."]}, "run_times": {"this_property": ["r²SCAN+rVV10 single point with independent-particle optics (6 atoms, 384 k-points, 96-point k-mesh for the optics, 99 bands, k·p interpolation between the k-points): 99 s on 4 vCPUs (Intel Xeon)."]}}